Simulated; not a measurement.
{"series": "the step X–H → bare X + H on a nearby anion (X is the site's own atom), at the dangling bonds in a stack of SiO₂ on Si₃N₄", "what_changes": "the site", "about": "These values are gathered from the members' own records, and the series may have further members that aren't given here. A pair of members is compared in the methods that have both. The methods disagree on it if two put it in opposite orders, each by more than any stated margin, and it's otherwise too close to tell if one is within that margin. Signs are counted likewise. A percentage is null where the mean size is within the margin. Agreement between methods doesn't show that they're right.", "quantities": [{"quantity": "the barrier from the start, in eV", "methods_and_checks": ["Plane-wave PAW DFT, with waves that fade out about a cutoff of 510 eV and end at 561, the one k-point (¼, ¼, ¼) and 0.01 eV of Gaussian smearing. A learned potential proposed each route, and r²SCAN and HSE06 each relaxed its ends and its elastic band, unless a member's note says otherwise. The other hybrids are single points on HSE06's path, and the other functionals on r²SCAN's. Each member has its own lowest route, so the partner atoms can differ, as well as what the series changes. A route has a start and an end. Each is this route's own local minimum, with the reactants or the products side by side, and their lowest form can lie well under it. Against 10 measured activation energies of H₂'s reaction with dangling bonds and of the H's loss, with zero-point terms, HSE06 was 0.35 eV off on average (16% of their size). That missed our marks, but beat predicting no change between like cases. The others' mean misses were: HISS 0.36 eV (17%), r²SCAN 0.39 eV (18%). At the Si and Ge of a channel, its barriers counted from H₂ in the gas were on average 0.33 eV too low (21%), and its energies to free an H atom 0.48 eV too high (18%). Some of the measured barriers count from H₂ dissolved in the oxide, which could move that first error by 0.1 eV (6%) either way. Those are all in Si, SiGe, SiC or SiO₂, and no other material's, passivant's or step's energy was checked."], "members": [{"member": "a dangling bond on N, backed by two Si, at H79, 4.9 Å into the amorphous Si₃N₄ from interface 1, Si₃N₄ under SiO₂", "HSE06": 2.09, "HISS": 2.27, "r²SCAN": 2.08, "RPBE": 1.95}, {"member": "a dangling bond on N, backed by two Si, at H81, 2.8 Å into the amorphous Si₃N₄ from interface 2, Si₃N₄ under SiO₂", "HSE06": 1.58, "HISS": 1.8, "r²SCAN": 1.51, "RPBE": 1.3}, {"member": "a dangling bond on N, backed by two Si, at H85, 6.6 Å into the amorphous Si₃N₄ from interface 2, Si₃N₄ under SiO₂", "HSE06": 1.65, "HISS": 1.82, "r²SCAN": 1.6, "RPBE": 1.44}, {"member": "a dangling bond on Si, backed by three N, at H91, 6.8 Å into the amorphous Si₃N₄ from interface 1, Si₃N₄ under SiO₂", "HSE06": 2.58, "HISS": 2.83, "r²SCAN": 2.63, "RPBE": 2.37}, {"member": "a dangling bond on Si, backed by three N, at H95, 2.0 Å into the amorphous Si₃N₄ from interface 1, Si₃N₄ under SiO₂", "note": "In r²SCAN another route's end, with the products placed otherwise, lies 0.18 eV under this one's, so the barrier from there is that much higher.", "HSE06": 3.36, "HISS": 3.64, "r²SCAN": 3.31, "RPBE": 3.1}, {"member": "a dangling bond on Si, backed by two N and one O, at H93, 0.7 Å into the amorphous Si₃N₄ from interface 2, Si₃N₄ under SiO₂", "note": "In HSE06 the path passes a well of at least 0.25 eV, so it is more than one step, and only one of its tops was climbed. In r²SCAN the path passes a well of at least 0.31 eV, so it is more than one step, and only one of its tops was climbed.", "HSE06": 2.46, "HISS": 2.77, "r²SCAN": 2.34, "RPBE": 2.04}], "agreement": {"margin": 0.05, "all methods": {"on_each_member's_sign": {"agree": 6, "disagree": 0}, "on_each_pair's_order": {"agree": 14, "disagree": 0, "too_close_to_tell": 1}}, "HISS against HSE06": {"on_each_member's_sign": {"agree": 6, "disagree": 0}, "on_each_pair's_order": {"agree": 14, "disagree": 0, "too_close_to_tell": 1}, "mean_difference": 0.235, "mean_absolute_difference_as_percent_of_the_mean_size": 10.3, "mean_absolute_difference_in_changes_between_members_as_percent_of_their_mean_size": 8.5}, "r²SCAN against HSE06": {"on_each_member's_sign": {"agree": 6, "disagree": 0}, "on_each_pair's_order": {"agree": 15, "disagree": 0}, "mean_difference": -0.0417, "mean_absolute_difference_as_percent_of_the_mean_size": 2.6, "mean_absolute_difference_in_changes_between_members_as_percent_of_their_mean_size": 8.5}, "RPBE against HSE06": {"on_each_member's_sign": {"agree": 6, "disagree": 0}, "on_each_pair's_order": {"agree": 15, "disagree": 0}, "mean_difference": -0.253, "mean_absolute_difference_as_percent_of_the_mean_size": 11.1, "mean_absolute_difference_in_changes_between_members_as_percent_of_their_mean_size": 13.8}}}, {"quantity": "the reverse barrier, in eV", "methods_and_checks": ["Plane-wave PAW DFT, with waves that fade out about a cutoff of 510 eV and end at 561, the one k-point (¼, ¼, ¼) and 0.01 eV of Gaussian smearing. A learned potential proposed each route, and r²SCAN and HSE06 each relaxed its ends and its elastic band, unless a member's note says otherwise. The other hybrids are single points on HSE06's path, and the other functionals on r²SCAN's. Each member has its own lowest route, so the partner atoms can differ, as well as what the series changes. A route has a start and an end. Each is this route's own local minimum, with the reactants or the products side by side, and their lowest form can lie well under it. Against 10 measured activation energies of H₂'s reaction with dangling bonds and of the H's loss, with zero-point terms, HSE06 was 0.35 eV off on average (16% of their size). That missed our marks, but beat predicting no change between like cases. The others' mean misses were: HISS 0.36 eV (17%), r²SCAN 0.39 eV (18%). At the Si and Ge of a channel, its barriers counted from H₂ in the gas were on average 0.33 eV too low (21%), and its energies to free an H atom 0.48 eV too high (18%). Some of the measured barriers count from H₂ dissolved in the oxide, which could move that first error by 0.1 eV (6%) either way. Those are all in Si, SiGe, SiC or SiO₂, and no other material's, passivant's or step's energy was checked."], "members": [{"member": "a dangling bond on N, backed by two Si, at H79, 4.9 Å into the amorphous Si₃N₄ from interface 1, Si₃N₄ under SiO₂", "HSE06": 0.37, "HISS": 0.44, "r²SCAN": 0.37, "RPBE": 0.32}, {"member": "a dangling bond on N, backed by two Si, at H81, 2.8 Å into the amorphous Si₃N₄ from interface 2, Si₃N₄ under SiO₂", "HSE06": 0.09, "HISS": 0.18, "r²SCAN": 0.06, "RPBE": 0.0}, {"member": "a dangling bond on N, backed by two Si, at H85, 6.6 Å into the amorphous Si₃N₄ from interface 2, Si₃N₄ under SiO₂", "HSE06": 0.18, "HISS": 0.22, "r²SCAN": 0.17, "RPBE": 0.17}, {"member": "a dangling bond on Si, backed by three N, at H91, 6.8 Å into the amorphous Si₃N₄ from interface 1, Si₃N₄ under SiO₂", "HSE06": 0.68, "HISS": 0.79, "r²SCAN": 0.64, "RPBE": 0.55}, {"member": "a dangling bond on Si, backed by three N, at H95, 2.0 Å into the amorphous Si₃N₄ from interface 1, Si₃N₄ under SiO₂", "note": "In r²SCAN another route's end, with the products placed otherwise, lies 0.18 eV under this one's, so the barrier from there is that much higher.", "HSE06": 1.48, "HISS": 1.61, "r²SCAN": 1.35, "RPBE": 1.31}, {"member": "a dangling bond on Si, backed by two N and one O, at H93, 0.7 Å into the amorphous Si₃N₄ from interface 2, Si₃N₄ under SiO₂", "note": "In HSE06 the path passes a well of at least 0.25 eV, so it is more than one step, and only one of its tops was climbed. In r²SCAN the path passes a well of at least 0.31 eV, so it is more than one step, and only one of its tops was climbed.", "HSE06": 1.81, "HISS": 1.96, "r²SCAN": 1.68, "RPBE": 1.67}], "agreement": {"margin": 0.05, "all methods": {"on_each_member's_sign": {"agree": 5, "disagree": 0, "too_close_to_tell": 1}, "on_each_pair's_order": {"agree": 14, "disagree": 0, "too_close_to_tell": 1}}, "HISS against HSE06": {"on_each_member's_sign": {"agree": 6, "disagree": 0}, "on_each_pair's_order": {"agree": 14, "disagree": 0, "too_close_to_tell": 1}, "mean_difference": 0.0983, "mean_absolute_difference_as_percent_of_the_mean_size": 12.8, "mean_absolute_difference_in_changes_between_members_as_percent_of_their_mean_size": 5.9}, "r²SCAN against HSE06": {"on_each_member's_sign": {"agree": 6, "disagree": 0}, "on_each_pair's_order": {"agree": 15, "disagree": 0}, "mean_difference": -0.0567, "mean_absolute_difference_as_percent_of_the_mean_size": 7.4, "mean_absolute_difference_in_changes_between_members_as_percent_of_their_mean_size": 8.0}, "RPBE against HSE06": {"on_each_member's_sign": {"agree": 5, "disagree": 0, "too_close_to_tell": 1}, "on_each_pair's_order": {"agree": 15, "disagree": 0}, "mean_difference": -0.0983, "mean_absolute_difference_as_percent_of_the_mean_size": 12.8, "mean_absolute_difference_in_changes_between_members_as_percent_of_their_mean_size": 8.7}}}, {"quantity": "the reaction energy, in eV", "methods_and_checks": ["Plane-wave PAW DFT, with waves that fade out about a cutoff of 510 eV and end at 561, the one k-point (¼, ¼, ¼) and 0.01 eV of Gaussian smearing. A learned potential proposed each route, and r²SCAN and HSE06 each relaxed its ends and its elastic band, unless a member's note says otherwise. The other hybrids are single points on HSE06's path, and the other functionals on r²SCAN's. Each member has its own lowest route, so the partner atoms can differ, as well as what the series changes. A route has a start and an end. Each is this route's own local minimum, with the reactants or the products side by side, and their lowest form can lie well under it. Against 10 measured activation energies of H₂'s reaction with dangling bonds and of the H's loss, with zero-point terms, HSE06 was 0.35 eV off on average (16% of their size). That missed our marks, but beat predicting no change between like cases. The others' mean misses were: HISS 0.36 eV (17%), r²SCAN 0.39 eV (18%). At the Si and Ge of a channel, its barriers counted from H₂ in the gas were on average 0.33 eV too low (21%), and its energies to free an H atom 0.48 eV too high (18%). Some of the measured barriers count from H₂ dissolved in the oxide, which could move that first error by 0.1 eV (6%) either way. Those are all in Si, SiGe, SiC or SiO₂, and no other material's, passivant's or step's energy was checked."], "members": [{"member": "a dangling bond on N, backed by two Si, at H79, 4.9 Å into the amorphous Si₃N₄ from interface 1, Si₃N₄ under SiO₂", "HSE06": 1.72, "HISS": 1.83, "r²SCAN": 1.72, "RPBE": 1.62}, {"member": "a dangling bond on N, backed by two Si, at H81, 2.8 Å into the amorphous Si₃N₄ from interface 2, Si₃N₄ under SiO₂", "HSE06": 1.49, "HISS": 1.62, "r²SCAN": 1.45, "RPBE": 1.3}, {"member": "a dangling bond on N, backed by two Si, at H85, 6.6 Å into the amorphous Si₃N₄ from interface 2, Si₃N₄ under SiO₂", "HSE06": 1.47, "HISS": 1.61, "r²SCAN": 1.43, "RPBE": 1.27}, {"member": "a dangling bond on Si, backed by three N, at H91, 6.8 Å into the amorphous Si₃N₄ from interface 1, Si₃N₄ under SiO₂", "HSE06": 1.9, "HISS": 2.04, "r²SCAN": 1.99, "RPBE": 1.82}, {"member": "a dangling bond on Si, backed by three N, at H95, 2.0 Å into the amorphous Si₃N₄ from interface 1, Si₃N₄ under SiO₂", "note": "In r²SCAN another route's end, with the products placed otherwise, lies 0.18 eV under this one's, so the barrier from there is that much higher.", "HSE06": 1.88, "HISS": 2.03, "r²SCAN": 1.97, "RPBE": 1.79}, {"member": "a dangling bond on Si, backed by two N and one O, at H93, 0.7 Å into the amorphous Si₃N₄ from interface 2, Si₃N₄ under SiO₂", "note": "In HSE06 the path passes a well of at least 0.25 eV, so it is more than one step, and only one of its tops was climbed. In r²SCAN the path passes a well of at least 0.31 eV, so it is more than one step, and only one of its tops was climbed.", "HSE06": 0.66, "HISS": 0.81, "r²SCAN": 0.67, "RPBE": 0.37}], "agreement": {"margin": 0.05, "all methods": {"on_each_member's_sign": {"agree": 6, "disagree": 0}, "on_each_pair's_order": {"agree": 13, "disagree": 0, "too_close_to_tell": 2}}, "HISS against HSE06": {"on_each_member's_sign": {"agree": 6, "disagree": 0}, "on_each_pair's_order": {"agree": 13, "disagree": 0, "too_close_to_tell": 2}, "mean_difference": 0.137, "mean_absolute_difference_as_percent_of_the_mean_size": 9.0, "mean_absolute_difference_in_changes_between_members_as_percent_of_their_mean_size": 3.4}, "r²SCAN against HSE06": {"on_each_member's_sign": {"agree": 6, "disagree": 0}, "on_each_pair's_order": {"agree": 13, "disagree": 0, "too_close_to_tell": 2}, "mean_difference": 0.0183, "mean_absolute_difference_as_percent_of_the_mean_size": 3.0, "mean_absolute_difference_in_changes_between_members_as_percent_of_their_mean_size": 13.7}, "RPBE against HSE06": {"on_each_member's_sign": {"agree": 6, "disagree": 0}, "on_each_pair's_order": {"agree": 13, "disagree": 0, "too_close_to_tell": 2}, "mean_difference": -0.158, "mean_absolute_difference_as_percent_of_the_mean_size": 10.4, "mean_absolute_difference_in_changes_between_members_as_percent_of_their_mean_size": 19.2}}}, {"quantity": "the top's height over the separated reactants, with the site neutral, any molecule in the gas and any carrier at the band edge of amorphous Si₃N₄, in eV", "methods_and_checks": ["Plane-wave PAW DFT, with waves that fade out about a cutoff of 510 eV and end at 561, the one k-point (¼, ¼, ¼) and 0.01 eV of Gaussian smearing. A learned potential proposed each route, and r²SCAN and HSE06 each relaxed its ends and its elastic band, unless a member's note says otherwise. The other hybrids are single points on HSE06's path, and the other functionals on r²SCAN's. Each member has its own lowest route, so the partner atoms can differ, as well as what the series changes. A route has a start and an end. Each is this route's own local minimum, with the reactants or the products side by side, and their lowest form can lie well under it. Against 10 measured activation energies of H₂'s reaction with dangling bonds and of the H's loss, with zero-point terms, HSE06 was 0.35 eV off on average (16% of their size). That missed our marks, but beat predicting no change between like cases. The others' mean misses were: HISS 0.36 eV (17%), r²SCAN 0.39 eV (18%). At the Si and Ge of a channel, its barriers counted from H₂ in the gas were on average 0.33 eV too low (21%), and its energies to free an H atom 0.48 eV too high (18%). Some of the measured barriers count from H₂ dissolved in the oxide, which could move that first error by 0.1 eV (6%) either way. Those are all in Si, SiGe, SiC or SiO₂, and no other material's, passivant's or step's energy was checked."], "members": [{"member": "a dangling bond on N, backed by two Si, at H79, 4.9 Å into the amorphous Si₃N₄ from interface 1, Si₃N₄ under SiO₂", "HSE06": 2.09, "HISS": 2.27, "r²SCAN": 2.08, "RPBE": 1.95}, {"member": "a dangling bond on N, backed by two Si, at H81, 2.8 Å into the amorphous Si₃N₄ from interface 2, Si₃N₄ under SiO₂", "HSE06": 1.58, "HISS": 1.8, "r²SCAN": 1.51, "RPBE": 1.3}, {"member": "a dangling bond on N, backed by two Si, at H85, 6.6 Å into the amorphous Si₃N₄ from interface 2, Si₃N₄ under SiO₂", "HSE06": 1.65, "HISS": 1.82, "r²SCAN": 1.6, "RPBE": 1.45}, {"member": "a dangling bond on Si, backed by three N, at H91, 6.8 Å into the amorphous Si₃N₄ from interface 1, Si₃N₄ under SiO₂", "HSE06": 2.58, "HISS": 2.83, "r²SCAN": 2.63, "RPBE": 2.38}, {"member": "a dangling bond on Si, backed by three N, at H95, 2.0 Å into the amorphous Si₃N₄ from interface 1, Si₃N₄ under SiO₂", "note": "In r²SCAN another route's end, with the products placed otherwise, lies 0.18 eV under this one's, so the barrier from there is that much higher.", "HSE06": 3.36, "HISS": 3.64, "r²SCAN": 3.31, "RPBE": 3.1}, {"member": "a dangling bond on Si, backed by two N and one O, at H93, 0.7 Å into the amorphous Si₃N₄ from interface 2, Si₃N₄ under SiO₂", "note": "In HSE06 the path passes a well of at least 0.25 eV, so it is more than one step, and only one of its tops was climbed. In r²SCAN the path passes a well of at least 0.31 eV, so it is more than one step, and only one of its tops was climbed.", "HSE06": 2.46, "HISS": 2.76, "r²SCAN": 2.34, "RPBE": 2.04}], "agreement": {"margin": 0.05, "all methods": {"on_each_member's_sign": {"agree": 6, "disagree": 0}, "on_each_pair's_order": {"agree": 14, "disagree": 0, "too_close_to_tell": 1}}, "HISS against HSE06": {"on_each_member's_sign": {"agree": 6, "disagree": 0}, "on_each_pair's_order": {"agree": 14, "disagree": 0, "too_close_to_tell": 1}, "mean_difference": 0.233, "mean_absolute_difference_as_percent_of_the_mean_size": 10.2, "mean_absolute_difference_in_changes_between_members_as_percent_of_their_mean_size": 8.1}, "r²SCAN against HSE06": {"on_each_member's_sign": {"agree": 6, "disagree": 0}, "on_each_pair's_order": {"agree": 15, "disagree": 0}, "mean_difference": -0.0417, "mean_absolute_difference_as_percent_of_the_mean_size": 2.6, "mean_absolute_difference_in_changes_between_members_as_percent_of_their_mean_size": 8.5}, "RPBE against HSE06": {"on_each_member's_sign": {"agree": 6, "disagree": 0}, "on_each_pair's_order": {"agree": 15, "disagree": 0}, "mean_difference": -0.25, "mean_absolute_difference_as_percent_of_the_mean_size": 10.9, "mean_absolute_difference_in_changes_between_members_as_percent_of_their_mean_size": 14.1}}}]}